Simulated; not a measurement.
{"formula": "TiNiSb", "space_group": "F-43m", "property": "relaxed structure and ground state", "method": {"name": "LDA", "program": "dft", "in_general": "The crystal is relaxed with density functional theory in a plane-wave PAW code, using LDA, the local density approximation, with spin. DFT starts from a learned potential's guess (PET-MAD or PET-OMat) where that lies near the starting structure, and from the starting structure too where the guess goes far. A few collinear magnetic orders are tried wherever a moment survives, and the relaxation keeps the starting symmetry unless such an order lowers it. All this is at 0 K, for perfectly ordered crystals, without zero-point energy, spin–orbit coupling, a Hubbard U or long-range dispersion forces.", "caveats": ["Its PAW files were made for PBE, and in tests two programs' LDA formation energies typically differed by 0.01 eV per atom, and by 0.02 in oxides."]}, "structure": {"cell": {"a": 5.816}, "sites": [["Ti", "4a", 0, 0, 0], ["Ni", "4c", 0.25, 0.25, 0.25], ["Sb", "4b", 0.5, 0.5, 0.5]], "relaxed_in": "LDA", "starting_structure": "a measured one from the Crystallography Open Database", "before_relaxation": {"space_group": "F-43m", "cell": {"a": 5.878}, "sites": [["Ti", "4a", 0, 0, 0], ["Ni", "4c", 0.25, 0.25, 0.25], ["Sb", "4b", 0.5, 0.5, 0.5]]}}, "values": {"volume_Å3_per_atom": 16.4, "density_g_per_cm3": 7.71, "formation_energy_eV_per_atom": -0.563, "band_gap_eV": 0.0, "magnetic_order": "none"}, "measured": ["Measured at an unlisted temperature: a = 5.878 Å (Acta Physica Polonica, A 44, 147, 1973; COD 1539550). The relaxed volume is 3.1% smaller."], "notes_on_the_results": {"notes": ["Relaxed TiNiSb: space group F-43m, 3 atoms in the primitive cell, 16.40 Å³ per atom, 7.71 g/cm³", "Neighbours: Ti has 4 Ni at 2.52 Å and 6 Sb at 2.91 Å. Ni has 4 Ti at 2.52 Å and 4 Sb at 2.52 Å. Sb has 4 Ni at 2.52 Å and 6 Ti at 2.91 Å.", "Formation energy: −0.563 eV per atom, from ω-Ti (space group P6/mmm; LDA puts this form 24 meV per atom lower than hcp Ti), ferromagnetic fcc Ni (space group Fm-3m) and rhombohedral Sb (space group R-3m).", "Magnetism: no moments. No lower state came from starting with parallel or opposed spins.", "Band gap (LDA): none, so it is a metal. The density of states at the Fermi level, averaged over about 0.1 eV, is 1.07 per eV per atom."]}, "run_times": {"this_calculation": ["LDA single point, 12 runs: from 2 s (3 atoms, 9×9×9 k-mesh, light settings) to 25 s (6 atoms, 432 k-points, spin-polarised, light settings) on 4 vCPUs (AMD EPYC), summing to 94 s.", "LDA relaxation, 2 runs (3 atoms): 10 s (9×9×9 k-mesh, 4 steps) and 27 s (16×16×16 k-mesh, 3 steps) on 4 vCPUs (Intel Xeon).", "LDA single point with band energies (3 atoms, 1,024 k-points, bands at 145 k-points): 4 s on 4 vCPUs (AMD EPYC).", "Together these used 9.0 vCPU-minutes."]}}